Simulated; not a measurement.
{"formula": "Co3Ge", "space_group": "Cmcm", "property": "magnetic ground state among collinear orders", "method": {"name": "r²SCAN", "program": "dft", "known_error": "On metals of V to Ni other than oxides and halides in our tests, it told rightly whether a magnet has a net moment or is an antiferromagnet in 82 of 96, made strong magnets' net moments 14% too large on average, and gave moments to 13 of 22 that have no magnetic order. Its competing phases and elements may have used one too. Put on one zero, their energies agreed within 0.13 meV per atom in nine of ten, but about one magnetic run in fifty ended in another state."}, "notes": ["The moments are spins alone, and a site's is that within a sphere whose radius is about 0.4 of its atom's shortest bond.", "A label such as Co1 counts that element's sites, in the structure's order.", "Moments that are too large can reverse the polarisation's sign, as they do in iron.", "r²SCAN puts the magnetic metals Cr, Fe and Co too low in energy beside many of their compounds, so one that has been made can seem unstable, most of all where that element is among its competing phases.", "In our tests r²SCAN made most magnetic metals' net moments too large, a few by over half. A weak moment can be several times too large, and even a large one may not be real."], "caution": "Some of these results are doubtful; see the notes after them.", "structure": {"cell": {"a": 6.019, "b": 7.812, "c": 3.842}, "sites": [["Co", "4c", 0, 0.1068, 0.25], ["Co", "8g", 0.2311, 0.3816, 0.25], ["Ge", "4c", 0, 0.6532, 0.25]], "relaxed_in": "r²SCAN", "starting_structure": "a calculated one from the Open Quantum Materials Database"}, "values": {"magnetic_order": "ferromagnetic", "kind_of_order_is_decided_in_this_method": true, "net_moment_μB_per_formula_unit": 4.2, "magnetisation_T": 1.08, "site_moments_μB": {"Co1": 1.98, "Co2": 1.27}, "spin_polarisation_at_fermi_level_percent": -33, "list_of_orders": [{"order": "parallel spins", "energy_meV_per_magnetic_atom": 0}, {"order": "spins opposed in none of the Co1–Co2 pairs at 2.39 Å, none at 2.51 Å and half at 2.56 Å", "energy_meV_per_magnetic_atom": 47}, {"order": "spins opposed in none of the Co1–Co2 pairs at 2.39 Å, none at 2.51 Å and all at 2.56 Å", "energy_meV_per_magnetic_atom": 50}, {"order": "spins opposed in none of the Co1–Co2 pairs at 2.39 Å, half at 2.51 Å and none at 2.56 Å", "energy_meV_per_magnetic_atom": 90}, {"order": "spins opposed in all of the Co1–Co2 pairs at 2.39 Å, half at 2.51 Å and none at 2.56 Å", "energy_meV_per_magnetic_atom": 133}]}, "ground_state": {"method": "r²SCAN", "program": "dft", "energy_above_hull_meV_per_atom": 60}, "notes_on_the_results": {"notes": ["By their coarse meshes of k-points, the list's energies can be several meV off.", "The polarisation is averaged over about 0.1 eV, and is negative since it favours the minority spin.", "Another structure of this formula, one built by analogy with a form of Fe₃Ge, in space group Fm-3m, lies 25 meV per atom below the crystal.", "This is the lowest state found from 15 collinear starts. The list's distances and energies, per Co, are from rougher runs with fewer k-points, on the structure relaxed from parallel spins. With the two compared states relaxed and with the full k-points, the best other state lies 40 meV per Co higher. The list leaves out further states, from +123 up."]}}